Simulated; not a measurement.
{"formula": "BaLaBi2S6", "space_group": "P2_1/c", "property": "electric field gradients and quadrupole couplings", "method": {"name": "r²SCAN+rVV10", "program": "dft", "known_error": "In our tests on 74 crystals, 83 quadrupole couplings of various elements lay typically 10% from the measured ones, and within 25% four times in five, though small ones can be far off."}, "notes": ["The gradients are for atoms at rest. Vzz is the tensor's principal value of largest size. A coupling is the size of eQVzz/h, for the isotope's tabulated quadrupole moment Q (Stone, IAEA, INDC(NDS)-0833, 2021, and for Bi arXiv:2503.19488). A site's number counts its element's sites in the structure's order. The gradients are calculated with harder PAW data than usual, which can change the gradients at elements other than Bi by about a tenth.", "Spin–orbit coupling is left out, which can move the gradients at and beside Bi. In our tests it moved some heavy elements' by next to nothing, and Bi's in Bi₂Se₃ by over half.", "The remaining notes are on the crystal's structure and ground state.", "Without spin–orbit coupling, the gap in r²SCAN+rVV10 of a compound of Pb, Bi or Po can be far wider than the real one, as it is in PbTe and Bi₂Te₃.", "With spin–orbit coupling a gap in r²SCAN+rVV10 is usually too narrow, so it needn't be nearer the real one than the gap without."], "caution": "Some of these results are doubtful; see the notes after them.", "values": {"sites": {"Ba": {"Vzz_1e21_V_per_m2": 6.6, "asymmetry": 0.44, "isotope": "137Ba", "quadrupole_coupling_size_MHz": 37.7, "highest_NQR_line_MHz": 19.4}, "La": {"Vzz_1e21_V_per_m2": 5.35, "asymmetry": 0.88, "isotope": "139La", "quadrupole_coupling_size_MHz": 26.6, "highest_NQR_line_MHz": 5.24}, "Bi1": {"Vzz_1e21_V_per_m2": -26.4, "asymmetry": 0.68, "Vzz_axis": "at 18° to its shortest bond (to S)", "isotope": "209Bi", "quadrupole_coupling_size_MHz": 269, "highest_NQR_line_MHz": 43.2}, "Bi2": {"Vzz_1e21_V_per_m2": 21.7, "asymmetry": 0.79, "Vzz_axis": "towards a neighbouring S", "isotope": "209Bi", "quadrupole_coupling_size_MHz": 221, "highest_NQR_line_MHz": 34.9}, "S1": {"Vzz_1e21_V_per_m2": 7.46, "asymmetry": 0.92, "isotope": "33S", "quadrupole_coupling_size_MHz": 12.5, "highest_NQR_line_MHz": 7.09}, "S2": {"Vzz_1e21_V_per_m2": -6.54, "asymmetry": 0.26, "isotope": "33S", "quadrupole_coupling_size_MHz": 11.0, "highest_NQR_line_MHz": 5.55}, "S3": {"Vzz_1e21_V_per_m2": 5.87, "asymmetry": 0.5, "isotope": "33S", "quadrupole_coupling_size_MHz": 9.85, "highest_NQR_line_MHz": 5.12}, "S4": {"Vzz_1e21_V_per_m2": 8.49, "asymmetry": 0.25, "isotope": "33S", "quadrupole_coupling_size_MHz": 14.2, "highest_NQR_line_MHz": 7.2}, "S5": {"Vzz_1e21_V_per_m2": 7.21, "asymmetry": 0.24, "isotope": "33S", "quadrupole_coupling_size_MHz": 12.1, "highest_NQR_line_MHz": 6.11}, "S6": {"Vzz_1e21_V_per_m2": 25.3, "asymmetry": 0.29, "isotope": "33S", "quadrupole_coupling_size_MHz": 42.5, "highest_NQR_line_MHz": 21.6}}}, "structure": {"cell": {"a": 4.195, "b": 14.813, "c": 16.474, "beta": 92.64}, "sites": [["Ba", "4e", 0.2454, 0.2116, 0.3301], ["La", "4e", 0.2045, 0.1265, 0.5938], ["Bi", "4e", 0.2387, 0.6265, 0.47], ["Bi", "4e", 0.2597, 0.5207, 0.7003], ["S", "4e", 0.1811, 0.5383, 0.2029], ["S", "4e", 0.205, 0.084, 0.9104], ["S", "4e", 0.2504, 0.1689, 0.1311], ["S", "4e", 0.266, 0.7086, 0.0201], ["S", "4e", 0.2759, 0.6731, 0.7812], ["S", "4e", 0.3411, 0.0123, 0.4495]], "relaxed_in": "r²SCAN+rVV10", "starting_structure": "a calculated one from the Materials Project"}, "ground_state": {"method": "r²SCAN+rVV10", "program": "dft", "energy_above_hull_meV_per_atom": 0, "magnetic_order": "none"}, "notes_on_the_results": {"notes": ["By Löwdin's projections, Bi1's p orbital along the axis of Vzz holds 0.78 electrons, and the two across it 0.72 each on average; Bi2's p orbital along the axis of Vzz holds 0.71 electrons, and the two across it 0.75 each on average. These counts move charge from anions to cations, so they compare only between sites with like neighbours, and to about 0.03 electron. In our tests an imbalance of under 0.2 electron followed the gradient poorly.", "Where the asymmetry is near 1, Vzz's sign and axis say little.", "The remaining notes are on the crystal's structure and ground state.", "The ground state's band edges weren't searched for again with spin–orbit coupling, so its gap with that may be too wide."]}, "run_times": {"this_property": ["r²SCAN+rVV10 single point with electric field gradients (40 atoms, 40 k-points, 800 eV cutoff): 2.1 min on 16 vCPUs (AMD EPYC).", "r²SCAN+rVV10 single point (40 atoms, 40 k-points): 50 s on 16 vCPUs (AMD EPYC).", "Together these used 47 vCPU-minutes."]}}